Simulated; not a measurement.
{"formula": "HoN", "space_group": "Fm-3m", "property": "relaxed structure and ground state", "method": {"name": "vdW-DF-cx", "program": "VASP 6.6.1", "in_general": "The crystal is relaxed with density functional theory in VASP, a plane-wave PAW code, using vdW-DF-cx, a nonlocal van der Waals functional, with spin. DFT starts from a learned potential's guess (PET-MAD or PET-OMat) where that lies near the starting structure, and from the starting structure too where the guess goes far. A few collinear magnetic orders are tried wherever a moment survives, and the relaxation keeps the starting symmetry unless such an order lowers it. All this is at 0 K, for perfectly ordered crystals, without zero-point energy, spin–orbit coupling or a Hubbard U. VASP gives the energies, forces and stresses, and our own optimiser moves the atoms and the cell, with the stress corrected for the finite cutoff.", "caveats": ["Holding 4f in the core can leave false steps in formation energy against La and Lu, which keep it in the valence. We haven't measured them in vdW-DF-cx. A frozen 4f shell overstates the lanthanides' contraction. In our r²SCAN tests against measured cells, insulators' volumes were typically 2% too large with Pr or Nd and 1 to 2% too small with Dy to Tm, against 0.5% too large with Y, La or Lu.", "Our PAW files hold the 4f electrons of Ho in the core, as those of a trivalent ion, so its 4f moments and levels are left out unless a method treats that shell by name."]}, "notes": ["Ho is calculated as trivalent, with its 4f electrons held in the core, so their moment and levels are left out.", "Holding 4f in the core can leave false steps in formation energy against La and Lu, which keep it in the valence. We haven't measured them in vdW-DF-cx. A frozen 4f shell overstates the lanthanides' contraction. In our r²SCAN tests against measured cells, insulators' volumes were typically 2% too large with Pr or Nd and 1 to 2% too small with Dy to Tm, against 0.5% too large with Y, La or Lu."], "structure": {"cell": {"a": 4.832}, "sites": [["Ho", "4a", 0, 0, 0], ["N", "4b", 0.5, 0.5, 0.5]], "relaxed_in": "vdW-DF-cx", "starting_structure": "a measured one from the Crystallography Open Database", "before_relaxation": {"space_group": "Fm-3m", "cell": {"a": 4.87}, "sites": [["Ho", "4a", 0, 0, 0], ["N", "4b", 0.5, 0.5, 0.5]]}}, "values": {"volume_Å3_per_atom": 14.1, "density_g_per_cm3": 10.53, "formation_energy_eV_per_atom": -1.962, "band_gap_eV": 0.0, "magnetic_order_without_4f_moments": "none"}, "measured": ["Measured at an unlisted temperature: a = 4.870 Å (Child et al., Physical Review 131, 922, 1963; COD 1537714). The relaxed volume is 2.3% smaller."], "notes_on_the_results": {"notes": ["Relaxed HoN: space group Fm-3m, 2 atoms in the primitive cell, 14.10 Å³ per atom, 10.53 g/cm³", "Neighbours: Ho has 6 N at 2.42 Å and 12 Ho at 3.42 Å [HoN₆ octahedron]. N has 6 Ho at 2.42 Å.", "Formation energy: −1.962 eV per atom, from hcp Ho (space group P6_3/mmc) and N₂ molecules.", "Magnetism: no moments. No lower state came from starting with parallel spins. Ho's 4f moment is left out, since its 4f electrons are held in the core.", "Band gap (vdW-DF-cx): none, or under 0.05 eV, as the valence and conduction bands touch or nearly do. The density of states at the Fermi level, averaged over about 0.1 eV, is under 0.02 per eV per atom."]}, "run_times": {"this_calculation": ["VASP, vdW-DF-cx single point, 3 runs (2 atoms, light settings): from 9 s (6×6×6 k-mesh, spin-polarised) to 13 s (11×11×11 k-mesh, spin-polarised) on 16 vCPUs, summing to 33 s.", "The learned potential PET-OMat, finite-difference Hessian to precondition DFT's relaxation, 2 runs (2 atoms): 7 s each on 4 vCPUs (AMD EPYC).", "VASP, vdW-DF-cx relaxation, 2 runs (2 atoms, 3 steps): 34 s (12×12×12 k-mesh) and 37 s (16×16×16 k-mesh) on 16 vCPUs (AMD EPYC).", "VASP, vdW-DF-cx single point with band energies (2 atoms, 12×12×12 k-mesh, bands at 543 k-points): 53 s on 16 vCPUs (AMD EPYC).", "Together these used 43 vCPU-minutes."]}}